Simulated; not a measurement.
{"formula": "Sr6ZrO8", "space_group": "Fm-3m", "property": "relaxed structure and formation energy", "method": {"name": "r²SCAN", "program": "dft", "known_error": "On oxides and halides in our tests, it missed measured formation enthalpies by 0.07 eV per atom and volumes by 1% on average. Its competing phases and elements may have used any of our builds. Put on one zero, their energies agreed within 0.13 meV per atom in nine of ten, but about one magnetic run in fifty ended in another state."}, "notes": ["A learned potential took the relaxation's first steps, and DFT finished it. No distortion of lower symmetry was looked for, except any that an order of spins or orbitals brings, so the crystal may be unstable against one.", "The hull is built from a list of measured and predicted phases of these elements, in the same method. Most of those were relaxed by a learned potential and then loosely by DFT, which in a few left the potential's cell as it was.", "In our tests the cohesive energies of 22 transition metals missed by 0.4 eV per atom on average, and a compound carries its elements' errors in proportion.", "A label such as O1 counts that element's sites, in the structure's order.", "The formation energy is relative to fcc Sr (ferromagnetic in r²SCAN, unlike the real metal; the moments lower that metal by about 8 meV per Sr atom), ω-Zr (lower in r²SCAN than its usual form) and O₂ molecules.", "Our list of phases has no other structure of this formula, so none was compared.", "The gap in r²SCAN is typically 20 to 30% too narrow, by our tests."], "values": {"formation_energy_eV_per_atom": -3.162, "energy_above_hull_meV_per_atom": 19, "cohesive_energy_eV_per_atom": 5.77, "band_gap_eV": 4.33, "gap_is_direct": false, "least_direct_gap_eV": 4.35, "density_g_per_cm3": 4.74, "volume_Å3_per_atom": 17.4, "magnetic_order": "none", "dimensions_of_bonding": 3, "is_polar": false, "nearest_neighbours_Å": {"Zr–O": 2.14, "Sr–O": 2.54}, "neighbours": {"Sr": "6 O (2 at 2.54 and 4 at 2.57 Å) [SrO₆ octahedron, angles 72 to 108°]", "Zr": "6 O at 2.14 Å [ZrO₆ octahedron]", "O1": "6 Sr at 2.54 Å", "O2": "1 Zr at 2.14 Å and 4 Sr at 2.57 Å"}, "shortest_distances_of_other_pairs_Å": {"Sr–Sr": 3.59, "Sr–Zr": 3.59}, "lowest_mixture_of_other_formulas": [{"formula": "SrO", "space_group": "Fm-3m", "share_of_atoms": 0.667, "formation_energy_eV_per_atom": -2.976, "structure_is_from": "the Materials Project"}, {"formula": "SrZrO3", "space_group": "Pnma", "share_of_atoms": 0.333, "formation_energy_eV_per_atom": -3.592, "structure_is_from": "the Materials Project"}], "energy_above_that_mixture_meV_per_atom": 19}, "structure": {"cell": {"a": 10.145}, "sites": [["Sr", "24d", 0, 0.25, 0.25], ["Zr", "4a", 0, 0, 0], ["O", "8c", 0.25, 0.25, 0.25], ["O", "24e", 0.211, 0, 0]], "relaxed_in": "r²SCAN", "before_relaxation": {"source": "a calculated one from the Alexandria database", "space_group": "Fm-3m", "cell": {"a": 10.232}, "sites": [["Sr", "24d", 0, 0.25, 0.25], ["Zr", "4a", 0, 0, 0], ["O", "8c", 0.25, 0.25, 0.25], ["O", "24e", 0.2118, 0, 0]]}}, "notes_on_the_results": {"notes": ["Through its 6 O, Sr shares edges with 8 Sr and 2 Zr, and corners with 6 Sr (Sr–O–Sr 162 to 180°). Through its 6 O, Zr shares edges with 12 Sr.", "The relaxed crystal is itself among the listed phases, one from Alexandria.", "No moments survive from a start with parallel spins.", "The band gap is indirect, from X to Γ. The least direct gap lies at Γ."]}, "run_times": {"relaxation_and_ground_state": ["The learned potential PET-MAD, first guess at the structure, which DFT may not use (15 atoms): 13 s on 4 vCPUs (AMD EPYC).", "r²SCAN single point, 2 runs (15 atoms): 6 s (6×6×6 k-mesh) and 7 s (4×4×4 k-mesh, spin-polarised) on 4 vCPUs.", "r²SCAN relaxation (15 atoms, 4×4×4 k-mesh, 5 steps): 5 s on 4 vCPUs (AMD EPYC 9R45).", "r²SCAN single point with band energies, 2 runs (15 atoms, 4×4×4 k-mesh): 8 s (bands at 5 k-points) and 11 s (bands at 20 k-points) on 4 vCPUs (Intel Xeon).", "Together these used 3.3 vCPU-minutes."]}}